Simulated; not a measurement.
{"series": "A surface atom desorbs with its end groups (the surface: Si(100)-(2×1), with one X on each dimer atom; the site: 1; the atom's end groups: X₂; the atom's bonds to the solid: 2; the earlier steps: 1 × HX; what leaves with it: X₂)", "what_changes": "the halogen X", "about": "These values are gathered from the members' own records, and the series may have further members that aren't given here. A pair of members is compared in the methods that have both. The methods disagree on it if two put it in opposite orders, each by more than any stated margin, and it's otherwise too close to tell if one is within that margin. Signs are counted likewise. A percentage is null where the mean size is within the margin. Agreement between methods doesn't show that they're right.", "quantities": [{"quantity": "the barrier from the lowest earlier minimum on the surface to the saddle, in eV", "methods_and_checks": ["Plane-wave PAW DFT on slabs in the DFT code, with no zero-point terms. A learned potential proposed the structures, r²SCAN+rVV10 converged them, and any other method is a single point on those. Against seven measured activation energies of eliminations from silanes, halodisilanes and germanes in the gas, r²SCAN+rVV10 with zero-point terms was off by 0.18 eV on average (8%), and missed our mark on the changes between like reactions (0.28 eV off, or about 100% of their mean size). On those molecules ωB97M-V (7%) and CCSD(T) (5%) met our marks. Taking SiF₂, SiCl₂, GeCl₂ or GeBr₂ out of a whole dimer on a perfect (100) terrace needed about twice the energy that their measured desorption temperatures imply (2.1 eV or 93% more, for an assumed prefactor of 10¹⁴ per second), which missed our mark, so a real face probably loses them by another route. RPBE has no dispersion term, so can put a state that dispersion binds, as it does a large adsorbed molecule, far too high. The methods' agreement is therefore also counted without it. A value “on a cluster” is a hybrid's on the slab, corrected to the named method on a cluster that is cut from it, and so isn't independent of that hybrid's."], "members": [{"member": "Cl", "note": "Its own record lists a doubt. Its layer is crowded, and the value includes that strain or its relief.", "r²SCAN+rVV10": 2.36, "HSE06-D3(BJ)": 2.46, "rev-vdW-DF2": 2.01, "RPBE": 1.71, "ωB97M-V on a cluster": 2.61}, {"member": "Br", "note": "Its own record lists a doubt. Its layer is crowded, and the value includes that strain or its relief.", "r²SCAN+rVV10": 1.91, "HSE06-D3(BJ)": 1.96, "rev-vdW-DF2": 1.5, "RPBE": 1.21, "ωB97M-V on a cluster": 2.02}], "agreement": {"margin": 0.03, "all methods but RPBE and ωB97M-V on a cluster": {"on_each_member's_sign": {"agree": 2, "disagree": 0}, "on_each_pair's_order": {"agree": 1, "disagree": 0}}, "all methods": {"on_each_member's_sign": {"agree": 2, "disagree": 0}, "on_each_pair's_order": {"agree": 1, "disagree": 0}}, "HSE06-D3(BJ) against r²SCAN+rVV10": {"on_each_member's_sign": {"agree": 2, "disagree": 0}, "on_each_pair's_order": {"agree": 1, "disagree": 0}, "mean_difference": 0.075, "mean_absolute_difference_as_percent_of_the_mean_size": 3.5, "mean_absolute_difference_in_changes_between_members_as_percent_of_their_mean_size": 11.1}, "rev-vdW-DF2 against r²SCAN+rVV10": {"on_each_member's_sign": {"agree": 2, "disagree": 0}, "on_each_pair's_order": {"agree": 1, "disagree": 0}, "mean_difference": -0.38, "mean_absolute_difference_as_percent_of_the_mean_size": 17.8, "mean_absolute_difference_in_changes_between_members_as_percent_of_their_mean_size": 13.3}, "RPBE against r²SCAN+rVV10": {"on_each_member's_sign": {"agree": 2, "disagree": 0}, "on_each_pair's_order": {"agree": 1, "disagree": 0}, "mean_difference": -0.675, "mean_absolute_difference_as_percent_of_the_mean_size": 31.6, "mean_absolute_difference_in_changes_between_members_as_percent_of_their_mean_size": 11.1}, "ωB97M-V on a cluster against r²SCAN+rVV10": {"on_each_member's_sign": {"agree": 2, "disagree": 0}, "on_each_pair's_order": {"agree": 1, "disagree": 0}, "mean_difference": 0.18, "mean_absolute_difference_as_percent_of_the_mean_size": 8.4, "mean_absolute_difference_in_changes_between_members_as_percent_of_their_mean_size": 31.1}}}, {"quantity": "the largest rise on the whole way from the reactants to the products, any desorption included, in eV", "methods_and_checks": ["Plane-wave PAW DFT on slabs in the DFT code, with no zero-point terms. A learned potential proposed the structures, r²SCAN+rVV10 converged them, and any other method is a single point on those. Against seven measured activation energies of eliminations from silanes, halodisilanes and germanes in the gas, r²SCAN+rVV10 with zero-point terms was off by 0.18 eV on average (8%), and missed our mark on the changes between like reactions (0.28 eV off, or about 100% of their mean size). On those molecules ωB97M-V (7%) and CCSD(T) (5%) met our marks. Taking SiF₂, SiCl₂, GeCl₂ or GeBr₂ out of a whole dimer on a perfect (100) terrace needed about twice the energy that their measured desorption temperatures imply (2.1 eV or 93% more, for an assumed prefactor of 10¹⁴ per second), which missed our mark, so a real face probably loses them by another route. RPBE has no dispersion term, so can put a state that dispersion binds, as it does a large adsorbed molecule, far too high. The methods' agreement is therefore also counted without it. A value “on a cluster” is a hybrid's on the slab, corrected to the named method on a cluster that is cut from it, and so isn't independent of that hybrid's."], "members": [{"member": "Cl", "note": "Its own record lists a doubt. Its layer is crowded, and the value includes that strain or its relief.", "r²SCAN+rVV10": 2.86, "HSE06-D3(BJ)": 3.13, "rev-vdW-DF2": 2.36, "RPBE": 1.71, "ωB97M-V on a cluster": 2.93}, {"member": "Br", "note": "Its own record lists a doubt. Its layer is crowded, and the value includes that strain or its relief.", "r²SCAN+rVV10": 2.32, "HSE06-D3(BJ)": 2.72, "rev-vdW-DF2": 1.83, "RPBE": 1.21, "ωB97M-V on a cluster": 2.53}], "agreement": {"margin": 0.03, "all methods but RPBE and ωB97M-V on a cluster": {"on_each_member's_sign": {"agree": 2, "disagree": 0}, "on_each_pair's_order": {"agree": 1, "disagree": 0}}, "all methods": {"on_each_member's_sign": {"agree": 2, "disagree": 0}, "on_each_pair's_order": {"agree": 1, "disagree": 0}}, "HSE06-D3(BJ) against r²SCAN+rVV10": {"on_each_member's_sign": {"agree": 2, "disagree": 0}, "on_each_pair's_order": {"agree": 1, "disagree": 0}, "mean_difference": 0.335, "mean_absolute_difference_as_percent_of_the_mean_size": 12.9, "mean_absolute_difference_in_changes_between_members_as_percent_of_their_mean_size": 24.1}, "rev-vdW-DF2 against r²SCAN+rVV10": {"on_each_member's_sign": {"agree": 2, "disagree": 0}, "on_each_pair's_order": {"agree": 1, "disagree": 0}, "mean_difference": -0.495, "mean_absolute_difference_as_percent_of_the_mean_size": 19.1, "mean_absolute_difference_in_changes_between_members_as_percent_of_their_mean_size": 1.9}, "RPBE against r²SCAN+rVV10": {"on_each_member's_sign": {"agree": 2, "disagree": 0}, "on_each_pair's_order": {"agree": 1, "disagree": 0}, "mean_difference": -1.13, "mean_absolute_difference_as_percent_of_the_mean_size": 43.6, "mean_absolute_difference_in_changes_between_members_as_percent_of_their_mean_size": 7.4}, "ωB97M-V on a cluster against r²SCAN+rVV10": {"on_each_member's_sign": {"agree": 2, "disagree": 0}, "on_each_pair's_order": {"agree": 1, "disagree": 0}, "mean_difference": 0.14, "mean_absolute_difference_as_percent_of_the_mean_size": 5.4, "mean_absolute_difference_in_changes_between_members_as_percent_of_their_mean_size": 25.9}}}, {"quantity": "the reaction energy, in eV", "methods_and_checks": ["Plane-wave PAW DFT on slabs in the DFT code, with no zero-point terms. A learned potential proposed the structures, r²SCAN+rVV10 converged them, and any other method is a single point on those. Against seven measured activation energies of eliminations from silanes, halodisilanes and germanes in the gas, r²SCAN+rVV10 with zero-point terms was off by 0.18 eV on average (8%), and missed our mark on the changes between like reactions (0.28 eV off, or about 100% of their mean size). On those molecules ωB97M-V (7%) and CCSD(T) (5%) met our marks. Taking SiF₂, SiCl₂, GeCl₂ or GeBr₂ out of a whole dimer on a perfect (100) terrace needed about twice the energy that their measured desorption temperatures imply (2.1 eV or 93% more, for an assumed prefactor of 10¹⁴ per second), which missed our mark, so a real face probably loses them by another route. RPBE has no dispersion term, so can put a state that dispersion binds, as it does a large adsorbed molecule, far too high. The methods' agreement is therefore also counted without it. A value “on a cluster” is a hybrid's on the slab, corrected to the named method on a cluster that is cut from it, and so isn't independent of that hybrid's."], "members": [{"member": "Cl", "note": "Its own record lists a doubt. Its layer is crowded, and the value includes that strain or its relief.", "r²SCAN+rVV10": 2.86, "HSE06-D3(BJ)": 3.13, "rev-vdW-DF2": 2.36, "RPBE": 1.14, "ωB97M-V on a cluster": 2.93}, {"member": "Br", "note": "Its own record lists a doubt. Its layer is crowded, and the value includes that strain or its relief.", "r²SCAN+rVV10": 2.32, "HSE06-D3(BJ)": 2.72, "rev-vdW-DF2": 1.83, "RPBE": 0.36, "ωB97M-V on a cluster": 2.53}], "agreement": {"margin": 0.03, "all methods but RPBE and ωB97M-V on a cluster": {"on_each_member's_sign": {"agree": 2, "disagree": 0}, "on_each_pair's_order": {"agree": 1, "disagree": 0}}, "all methods": {"on_each_member's_sign": {"agree": 2, "disagree": 0}, "on_each_pair's_order": {"agree": 1, "disagree": 0}}, "HSE06-D3(BJ) against r²SCAN+rVV10": {"on_each_member's_sign": {"agree": 2, "disagree": 0}, "on_each_pair's_order": {"agree": 1, "disagree": 0}, "mean_difference": 0.335, "mean_absolute_difference_as_percent_of_the_mean_size": 12.9, "mean_absolute_difference_in_changes_between_members_as_percent_of_their_mean_size": 24.1}, "rev-vdW-DF2 against r²SCAN+rVV10": {"on_each_member's_sign": {"agree": 2, "disagree": 0}, "on_each_pair's_order": {"agree": 1, "disagree": 0}, "mean_difference": -0.495, "mean_absolute_difference_as_percent_of_the_mean_size": 19.1, "mean_absolute_difference_in_changes_between_members_as_percent_of_their_mean_size": 1.9}, "RPBE against r²SCAN+rVV10": {"on_each_member's_sign": {"agree": 2, "disagree": 0}, "on_each_pair's_order": {"agree": 1, "disagree": 0}, "mean_difference": -1.84, "mean_absolute_difference_as_percent_of_the_mean_size": 71.0, "mean_absolute_difference_in_changes_between_members_as_percent_of_their_mean_size": 44.4}, "ωB97M-V on a cluster against r²SCAN+rVV10": {"on_each_member's_sign": {"agree": 2, "disagree": 0}, "on_each_pair's_order": {"agree": 1, "disagree": 0}, "mean_difference": 0.14, "mean_absolute_difference_as_percent_of_the_mean_size": 5.4, "mean_absolute_difference_in_changes_between_members_as_percent_of_their_mean_size": 25.9}}}]}